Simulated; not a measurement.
{"formula": "NiNb2O6", "space_group": "P321", "property": "infrared spectrum", "method": {"name": "r²SCAN+U (U = 2.4 eV on Ni), from the harmonic vibrations at Γ and the Born charges, with those charges from Berry phases, and with the electronic permittivity in HSE06", "program": "dft", "known_error": "In our tests of r²SCAN on 200 measured infrared and Raman lines of 41 crystals, half of the frequencies were within 1.6% and nine in ten within 7%, soft ones worst, but no intensity was compared with a measurement; none of those tests was on a magnet."}, "notes": ["In our tests HSE06's electronic permittivity was 5% below the measured one in MnO, and 7 to 25% below PBEsol+U's in four oxides.", "By symmetry, the optical modes are 12A1, seen in Raman spectra alone; 14A2, seen in infrared spectra alone; and 26E, seen in both Raman and infrared spectra.", "Only a few kinds of bond are examined in naming a mode's motion, so it may also stretch others.", "The magnetic order has less symmetry than the atoms, and the modes are averaged over its domains, so any splitting that it causes is left out.", "The lines are at their harmonic, transverse frequencies. Stability away from Γ wasn't calculated. Intensities are areas, averaged over directions and for a mole of the formula as it's written. A relative one has the largest as 100, and is null where symmetry forbids the line. Brackets give the direction of the field that is absorbed. Only the main shares of the kinetic energy are given.", "The remaining notes are on the crystal's structure and ground state.", "In our tests on oxides of divalent Mn or Ni, the gap in r²SCAN with a U was mostly too narrow, by up to 1.8 eV.", "r²SCAN+U can choose the wrong magnetic order, or give one to a crystal that really has none."], "caution": "Some of these results are doubtful; see the notes after them.", "structure": {"cell": {"a": 8.652, "c": 4.584}, "sites": [["Ni", "1a", 0, 0, 0], ["Ni", "2d", "1/3", "2/3", 0.4912], ["Nb", "3e", 0.6305, 0, 0], ["Nb", "3f", 0.2961, 0, 0.5], ["O", "6g", 0.1043, 0.5441, 0.7381], ["O", "6g", 0.1089, 0.881, 0.7632], ["O", "6g", 0.2115, 0.7794, 0.2563]], "relaxed_in": "r²SCAN+U (U = 2.4 eV on Ni)", "starting_structure": "a calculated one from the Alexandria database"}, "values": {"infrared_active_lines": 40, "strongest_line_cm-1": 294, "its_intensity_km_per_mol": 2522, "total_intensity_km_per_mol": 15396, "highest_polar_longitudinal_frequency_cm-1": 870, "lines": [{"frequency_cm-1": 13, "symmetry": "A2 (∥ c)", "relative_intensity": 27, "raman_active": false, "kinetic_energy": "Nb 89%"}, {"frequency_cm-1": 134, "symmetry": "A1", "relative_intensity": null, "raman_active": true, "kinetic_energy": "Nb 87%"}, {"frequency_cm-1": 135, "symmetry": "E (⊥ c)", "relative_intensity": 0, "raman_active": true, "kinetic_energy": "Nb 50%, Ni 34%, O 16%"}, {"frequency_cm-1": 141, "symmetry": "A2 (∥ c)", "relative_intensity": 16, "raman_active": false, "kinetic_energy": "Ni 55%, Nb 28%, O 17%"}, {"frequency_cm-1": 142, "symmetry": "E (⊥ c)", "relative_intensity": 0, "raman_active": true, "kinetic_energy": "Nb 47%, Ni 33%, O 20%"}, {"frequency_cm-1": 176, "symmetry": "A1", "relative_intensity": null, "raman_active": true, "kinetic_energy": "Ni 79%, O 17%"}, {"frequency_cm-1": 177, "symmetry": "E (⊥ c)", "relative_intensity": 6, "raman_active": true, "kinetic_energy": "Nb 73%, O 24%"}, {"frequency_cm-1": 180, "symmetry": "A2 (∥ c)", "relative_intensity": 59, "raman_active": false, "kinetic_energy": "O 45%, Nb 37%, Ni 18%"}, {"frequency_cm-1": 187, "symmetry": "E (⊥ c)", "relative_intensity": 0, "raman_active": true, "kinetic_energy": "Nb 78%, O 17%"}, {"frequency_cm-1": 220, "symmetry": "E (⊥ c)", "relative_intensity": 36, "raman_active": true, "kinetic_energy": "O 58%, Nb 32%"}, {"frequency_cm-1": 224, "symmetry": "A2 (∥ c)", "relative_intensity": 38, "raman_active": false, "kinetic_energy": "Ni 61%, O 35%"}, {"frequency_cm-1": 237, "symmetry": "E (⊥ c)", "relative_intensity": 7, "raman_active": true, "kinetic_energy": "O 79%"}, {"frequency_cm-1": 243, "symmetry": "E (⊥ c)", "relative_intensity": 8, "raman_active": true, "kinetic_energy": "Nb 58%, Ni 24%, O 19%"}, {"frequency_cm-1": 248, "symmetry": "A2 (∥ c)", "relative_intensity": 0, "raman_active": false, "kinetic_energy": "O 63%, Nb 33%"}, {"frequency_cm-1": 251, "symmetry": "E (⊥ c)", "relative_intensity": 0, "raman_active": true, "kinetic_energy": "O 47%, Ni 33%, Nb 20%"}, {"frequency_cm-1": 260, "symmetry": "A1", "relative_intensity": null, "raman_active": true, "kinetic_energy": "Nb 58%, O 41%"}, {"frequency_cm-1": 269, "symmetry": "E (⊥ c)", "relative_intensity": 4, "raman_active": true, "kinetic_energy": "O 42%, Ni 37%, Nb 22%"}, {"frequency_cm-1": 271, "symmetry": "E (⊥ c)", "relative_intensity": 1, "raman_active": true, "kinetic_energy": "Ni 39%, Nb 33%, O 29%"}, {"frequency_cm-1": 272, "symmetry": "A2 (∥ c)", "relative_intensity": 2, "raman_active": false, "kinetic_energy": "Nb 59%, O 37%"}, {"frequency_cm-1": 293, "symmetry": "A1", "relative_intensity": null, "raman_active": true, "kinetic_energy": "O 66%, Nb 19%, Ni 15%"}, {"frequency_cm-1": 294, "symmetry": "E (⊥ c)", "relative_intensity": 100, "raman_active": true, "kinetic_energy": "O 71%, Ni 21%"}, {"frequency_cm-1": 297, "symmetry": "A2 (∥ c)", "relative_intensity": 0, "raman_active": false, "kinetic_energy": "O 64%, Nb 22%"}, {"frequency_cm-1": 306, "symmetry": "E (⊥ c)", "relative_intensity": 11, "raman_active": true, "kinetic_energy": "O 66%, Nb 20%"}, {"frequency_cm-1": 329, "symmetry": "A2 (∥ c)", "relative_intensity": 0, "raman_active": false, "kinetic_energy": "O 68%, Nb 20%"}, {"frequency_cm-1": 339, "symmetry": "E (⊥ c)", "relative_intensity": 1, "raman_active": true, "kinetic_energy": "O 91%"}, {"frequency_cm-1": 354, "symmetry": "A1", "relative_intensity": null, "raman_active": true, "kinetic_energy": "O 93%"}, {"frequency_cm-1": 368, "symmetry": "E (⊥ c)", "relative_intensity": 1, "raman_active": true, "kinetic_energy": "O 91%"}, {"frequency_cm-1": 375, "symmetry": "A2 (∥ c)", "relative_intensity": 0, "raman_active": false, "kinetic_energy": "O 95%"}, {"frequency_cm-1": 383, "symmetry": "E (⊥ c)", "relative_intensity": 0, "raman_active": true, "kinetic_energy": "O 87%"}, {"frequency_cm-1": 393, "symmetry": "A1", "relative_intensity": null, "raman_active": true, "kinetic_energy": "O 98%", "motion": "stretches Nb–O"}, {"frequency_cm-1": 398, "symmetry": "A2 (∥ c)", "relative_intensity": 5, "raman_active": false, "kinetic_energy": "O 86%"}, {"frequency_cm-1": 404, "symmetry": "E (⊥ c)", "relative_intensity": 0, "raman_active": true, "kinetic_energy": "O 90%"}, {"frequency_cm-1": 417, "symmetry": "E (⊥ c)", "relative_intensity": 0, "raman_active": true, "kinetic_energy": "O 94%"}, {"frequency_cm-1": 418, "symmetry": "E (⊥ c)", "relative_intensity": 0, "raman_active": true, "kinetic_energy": "O 93%"}, {"frequency_cm-1": 429, "symmetry": "A2 (∥ c)", "relative_intensity": 45, "raman_active": false, "kinetic_energy": "O 95%", "motion": "stretches Nb–O"}, {"frequency_cm-1": 439, "symmetry": "A1", "relative_intensity": null, "raman_active": true, "kinetic_energy": "O 98%"}, {"frequency_cm-1": 441, "symmetry": "E (⊥ c)", "relative_intensity": 15, "raman_active": true, "kinetic_energy": "O 94%"}, {"frequency_cm-1": 454, "symmetry": "E (⊥ c)", "relative_intensity": 14, "raman_active": true, "kinetic_energy": "O 95%"}, {"frequency_cm-1": 461, "symmetry": "A1", "relative_intensity": null, "raman_active": true, "kinetic_energy": "O 97%"}, {"frequency_cm-1": 480, "symmetry": "A1", "relative_intensity": null, "raman_active": true, "kinetic_energy": "O 100%", "motion": "stretches Nb–O"}, {"frequency_cm-1": 498, "symmetry": "E (⊥ c)", "relative_intensity": 21, "raman_active": true, "kinetic_energy": "O 91%", "motion": "stretches Nb–O"}, {"frequency_cm-1": 504, "symmetry": "A2 (∥ c)", "relative_intensity": 20, "raman_active": false, "kinetic_energy": "O 86%", "motion": "stretches Nb–O"}, {"frequency_cm-1": 564, "symmetry": "E (⊥ c)", "relative_intensity": 64, "raman_active": true, "kinetic_energy": "O 92%", "motion": "stretches Nb–O"}, {"frequency_cm-1": 595, "symmetry": "A2 (∥ c)", "relative_intensity": 50, "raman_active": false, "kinetic_energy": "O 90%", "motion": "stretches Nb–O"}, {"frequency_cm-1": 625, "symmetry": "A1", "relative_intensity": null, "raman_active": true, "kinetic_energy": "O 88%", "motion": "stretches Nb–O"}, {"frequency_cm-1": 631, "symmetry": "E (⊥ c)", "relative_intensity": 1, "raman_active": true, "kinetic_energy": "O 89%", "motion": "stretches Nb–O"}, {"frequency_cm-1": 640, "symmetry": "E (⊥ c)", "relative_intensity": 52, "raman_active": true, "kinetic_energy": "O 90%", "motion": "stretches Nb–O"}, {"frequency_cm-1": 691, "symmetry": "A1", "relative_intensity": null, "raman_active": true, "kinetic_energy": "O 95%", "motion": "stretches Nb–O"}, {"frequency_cm-1": 725, "symmetry": "A2 (∥ c)", "relative_intensity": 3, "raman_active": false, "kinetic_energy": "O 82%, Nb 18%", "motion": "stretches Nb–O"}, {"frequency_cm-1": 815, "symmetry": "E (⊥ c)", "relative_intensity": 0, "raman_active": true, "kinetic_energy": "O 95%", "motion": "stretches Nb–O"}, {"frequency_cm-1": 830, "symmetry": "E (⊥ c)", "relative_intensity": 0, "raman_active": true, "kinetic_energy": "O 93%", "motion": "stretches Nb–O"}, {"frequency_cm-1": 867, "symmetry": "A1", "relative_intensity": null, "raman_active": true, "kinetic_energy": "O 97%", "motion": "stretches Nb–O"}]}, "ground_state": {"method": "r²SCAN+U", "program": "dft", "energy_above_hull_meV_per_atom": 17, "magnetic_order": "antiferromagnetic"}, "notes_on_the_results": {"notes": ["The Born charges, as means over directions and each element's atoms, are 2.20 for Ni, 7.22 for Nb and −2.77 for O. A line's dipole needn't follow from the mean Born charges, since their principal values run from −5.45 to −1.14 for O.", "The polar mode at 13 cm⁻¹ is so soft that a small error in the forces would move it far.", "The lowest vibration at Γ, at 13 cm⁻¹, is too near zero to tell whether the crystal would distort.", "The remaining notes are on the crystal's structure and ground state.", "The crystal lies 17 meV per atom above another structure of this formula, a measured one (COD 2002316) in space group Pbcn."]}, "run_times": {"this_property": ["r²SCAN+U finite-difference Γ-point phonons with their ground state (54 atoms, 18 k-points, spin-polarised): 45 min on 16 vCPUs (AMD EPYC).", "r²SCAN+U single point with Berry-phase polarisation, 55 runs (54 atoms, 3×3×3 k-mesh, spin-polarised): 35 s to 2.5 min each on 16 vCPUs, summing to 55 min.", "HSE06 single point (54 atoms, 9 k-points, spin-polarised): 1.9 min on 16 vCPUs (AMD EPYC).", "HSE06 DFPT permittivity and Born charges with their ground state (54 atoms, 9 k-points, further k-points of its own for the field's response, spin-polarised): 18 min on 32 vCPUs (Intel Xeon).", "Together these used 37 vCPU-hours."]}}